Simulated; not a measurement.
{"formula": "Ca3Co8B6", "space_group": "Fmmm", "property": "optical response and colour of a metal", "method": {"name": "r²SCAN", "program": "dft", "known_error": "In our tests on 21 metals, its reflectance near 633 nm missed the measured one by 4 percentage points in the median, but by 19 to 28 in copper, TiN and AuAl₂, and in an earlier test by 38 in VN."}, "notes": ["The spectrum is that of independent particles, without local fields or spin–orbit coupling. The free electrons' damping isn't calculated, but taken as 0.1 eV. The transitions between bands are smeared by 0.1 eV, and their lifetimes, which would smooth peaks and dips, are left out.", "A reflectance is a flat surface's at normal incidence, and the colour is that of its mirror reflection in daylight. They and ε are means over polarisations. The film is free-standing and has that mean ε, and the sunlight is AM1.5G. The sphere is far smaller than the wavelength, and a value for a range is a mean over photon energy.", "The lowest plasmon is taken as the first energy at which ε₁ rises through zero with an ε₂ under 2, or under 5 if that zero is sharp. The strongest peak of energy loss can lie far higher. Over 8 eV ε₁ often grazes zero, so the plasmon can be many eV wide, and another zero could have counted. Its energy hasn't been tested against measurement.", "The remaining notes are on the crystal's structure and ground state.", "r²SCAN puts the magnetic metals Cr, Fe and Co too low in energy beside many of their compounds, so one that has been made can seem unstable, most of all where that element is among its competing phases."], "structure": {"cell": {"a": 5.103, "b": 9.152, "c": 15.953}, "sites": [["Ca", "4a", 0, 0, 0], ["Ca", "8i", 0, 0, 0.1829], ["Co", "8f", 0.25, 0.25, 0.25], ["Co", "8i", 0, 0, 0.416], ["Co", "16j", 0.25, 0.25, 0.0854], ["B", "8h", 0, 0.3347, 0], ["B", "16m", 0, 0.1616, 0.3303]], "relaxed_in": "r²SCAN", "starting_structure": "a guess, made by putting other elements into another crystal's structure, and relaxing or resizing it with learned potentials"}, "values": {"unscreened_plasma_energy_of_free_electrons_eV": 2.7, "least_unscreened_plasma_energy_over_polarisations_eV": 2.54, "polarisation_of_plasmon_and_onset": "along a", "lowest_plasmon_eV": 13.45, "interband_onset_eV": null, "reflectance_percent": {"450 nm": 43, "550 nm": 47, "633 nm": 51, "650 nm": 50}, "permittivity_at_633_nm": {"ε1": 0.7, "ε2": 18}, "interband_ε2": {"0.5 eV": 34, "0.75 eV": 31, "1 eV": 32, "1.25 eV": 25, "1.5 eV": 22, "2 eV": 17, "3 eV": 9.9, "5 eV": 6.8}, "colour_CIELAB": {"L*": 75, "a*": 1, "b*": 5, "C*": 5}, "sunlight_absorbed_by_an_opaque_piece_percent": 49, "daylight_through_a_10_nm_film_percent": 30, "width_of_hyperbolic_range_eV": 0.0, "absorption_of_a_small_sphere_in_water_um2_per_um3": {"400 to 700 nm": 18, "700 to 1350 nm": 5.8}, "mean_interband_ε2_from_800_to_2500_nm": 29}, "ground_state": {"method": "r²SCAN", "program": "dft", "energy_above_hull_meV_per_atom": 43, "magnetic_order": "none"}, "notes_on_the_results": {"notes": ["The free electrons' plasma energy is 2.70 eV (2.9 along a, 2.6 along b and 2.5 along c). The plasmon is given for light polarised along a, where the crystal conducts best. That polarisation's ε₁ first rises through zero at 0.66 eV, but with an ε₂ of 26 that is too damped to count as a plasmon. The lowest zero that is sharp, or has little loss, is the plasmon at 13.45 eV.", "For light polarised along a, the ε₂ of the transitions between bands is already over 1 at 0.3 eV, the lowest energy that is looked at, so no onset is given. A clear window, in which it stays under 1 just above the plasmon, is looked for only where the plasmon lies under 5 eV.", "At 633 nm, by axis, ε is 2.4 + 15i along a, 1.1 + 16i along b and −1.3 + 22i along c. Depending on the polarisation, it reflects 46% along a, 49% along b and 56% along c, a contrast of 10 points.", "The absorption of a small sphere of it in water has no strong, clear peak between 0.5 and 5 eV, but rises to 54 μm² per μm³ by 5 eV. The sphere's plasmon needs ε₁ near −3.5 and a small ε₂.", "From 1.67 eV to 2.87 eV, ε₁ is negative for one polarisation and positive for another, and that is the widest of several such stretches. But to count as hyperbolic it has to be larger in size than ε₂ in both, and no such range is 0.05 eV wide. Within that stretch it comes nearest at 2.36 eV, where ε is 3.4 + 13i along a, 0.91 + 12i along b and −3.3 + 15i along c."]}, "run_times": {"this_property": ["r²SCAN single point with independent-particle optics (17 atoms, 324 k-points, 210 bands, k·p interpolation between the k-points): 3.2 min on 4 vCPUs (AMD EPYC)."]}}